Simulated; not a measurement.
{"formula": "Ca4Pt3", "space_group": "R-3m", "property": "electric field gradients and quadrupole couplings", "method": {"name": "r²SCAN", "program": "dft", "known_error": "In our tests on 74 crystals, 83 quadrupole couplings of various elements lay typically 10% from the measured ones, and within 25% four times in five, though small ones can be far off."}, "notes": ["Spin–orbit coupling is left out, which can move the gradients at and beside Pt. In our tests it moved some heavy elements' by next to nothing, and Bi's in Bi₂Se₃ by over half."], "caution": "Some of these results are doubtful; see the notes after them.", "values": {"sites": null}, "structure": {"cell": {"a": 4.902, "c": 23.992}, "sites": [["Ca", "6c", 0, 0, 0.1246], ["Ca", "6c", 0, 0, 0.3748], ["Pt", "3a", 0, 0, 0], ["Pt", "6c", 0, 0, 0.25]], "relaxed_in": "r²SCAN", "starting_structure": "a calculated one from the Alexandria database"}, "ground_state": {"method": "r²SCAN", "program": "dft", "energy_above_hull_meV_per_atom": 27, "magnetic_order": "none"}, "notes_on_the_results": {"notes": ["The gradients are for atoms at rest. Vzz is the tensor's principal value of largest size, in 10²¹ V/m², and η its asymmetry. A site's number counts its element's sites in the structure's order. None is given as a value, since a gradient at Pt didn't settle.", "The gradient at Pt1 didn't settle, since its Vzz of about +0.61 changes by 0.17 on a coarser mesh of k-points.", "The gradient at Pt2 didn't settle, since its Vzz of about −0.14 changes by 0.07 on a coarser mesh of k-points.", "Vzz at other sites: Ca1 −2.11, Ca2 +1.94.", "At another element's site that isn't called unsure, a coarser mesh of k-points may change the gradient by up to a quarter, or by 0.04 × 10²¹ V/m² where it is small."]}, "run_times": {"this_property": ["r²SCAN single point with electric field gradients (7 atoms, 2,704 k-points, 800 eV cutoff): 57 s on 16 vCPUs (Intel Xeon).", "r²SCAN single point with electric field gradients (7 atoms, 1,323 k-points, 800 eV cutoff): 38 s on 4 vCPUs (Intel Xeon).", "Together these used 18 vCPU-minutes."]}}